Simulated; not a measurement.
{"material": "amorphous Hf₀.₉Si₀.₁O₂ on Ga₂AsP", "family": "amorphous insulators on silicon, germanium and other cubic channels", "design": {"channel": "Ga2AsP", "host": "Hf", "guest": "Si", "share": 0.1, "nitrogen": 0}, "what": "one cell of amorphous Hf₀.₉Si₀.₁O₂", "formula": "Hf30O66Si3", "method": "Quenched from the melt with the learned potential PET-MAD, which also gave the vibrations, and relaxed with its cell in r²SCAN (our DFT code). The gap with vibrations is from one snapshot, so its difference from the gap at rest is noisy. A gap is at Γ. It passes over one filled level for every 20 anions, and up to as many empty ones that are spread over fewer than ten atoms. The optical permittivity is from r²SCAN in VASP.", "check_against_measurements": {"summary": "This method failed its check, against internal photoemission from one group on 12 channels and photoemission from seven groups on silicon. Between channels, a change in the insulator's conduction edge over the channel's valence edge was 0.68 eV off (root mean square), where 0.5 was allowed and predicting no change gives 0.70. A change of insulator was 0.69 eV off for electrons, against 0.64, and 0.87 for holes, against 0.92. Without silica, both were about twice as far off as predicting no change. Against internal photoemission, the conduction edges of insulators other than silica lay 0.5 eV too low on silicon, on average, and 0.5 eV too high on germanium. Barriers for holes were 0.7 eV too high on average, and Al₂O₃'s and HfO₂'s on silicon 0.9 to 2.3 eV too high. Nine of the alloy channels weren't compared, SiGe among them. The channel's gap, which the barrier for electrons subtracts, is unchecked, as are the density, the permittivity and the bonds.", "properties": {}}, "caveats": ["By our own rule, a cell is partly crystallised if its cations' strongest Bragg peak is over half a perfect crystal's. Glassy ones have 0.15 to 0.4 of it, and some lie between.", "The hybrid's gaps of these glasses can miss those of real films by about 2 eV either way. Silica's is 9.9 eV against a measured 8.9 (Afanas'ev and Stesmans, 2000)."], "quench_ps": 14.4, "partly_crystallised": false, "density_g_cm3": 8.299, "optical_permittivity_zz": 3.872, "gap_ev": {"r2scan": 4.835, "hse06": 5.927, "dielectric_dependent_pbe0": 6.763, "dielectric_dependent_pbe0_with_vibrations": 6.502}, "cations": {"Hf": {"anions_around": 6.333, "median_bond_angstrom": 2.093}, "Si": {"anions_around": 4.0, "median_bond_angstrom": 1.634}}, "largest_force_left_ev_angstrom": 0.038, "structure_from_learned_potential": {"lattice_angstrom": [[10.915, 0.0, 0.0], [0.0, 10.915, 0.0], [0.0, 0.0, 10.915]], "sites_fractional": [["O", 0.4997, 0.9457, 0.5412], ["Hf", 0.0821, 0.3927, 0.5691], ["Hf", 0.0331, 0.0891, 0.3128], ["Hf", 0.8272, 0.2464, 0.6184], ["O", 0.5902, 0.0778, 0.3063], ["O", 0.9793, 0.5313, 0.3031], ["O", 0.3958, 0.8636, 0.3121], ["Hf", 0.8648, 0.8499, 0.1755], ["Hf", 0.1646, 0.3381, 0.0149], ["Si", 0.6403, 0.4106, 0.7963], ["O", 0.6606, 0.1862, 0.0397], ["O", 0.9119, 0.2169, 0.2426], ["Hf", 0.4085, 0.0414, 0.2605], ["Hf", 0.7405, 0.1268, 0.2068], ["O", 0.1479, 0.0551, 0.7047], ["O", 0.83, 0.8841, 0.873], ["O", 0.9757, 0.7331, 0.1026], ["O", 0.9079, 0.3642, 0.4833], ["Hf", 0.6466, 0.6775, 0.6464], ["O", 0.0779, 0.8307, 0.6951], ["Hf", 0.9925, 0.6478, 0.6977], ["Hf", 0.3493, 0.3225, 0.7723], ["O", 0.0876, 0.9678, 0.9014], ["O", 0.3003, 0.8864, 0.7941], ["O", 0.8405, 0.0008, 0.3066], ["O", 0.9448, 0.7752, 0.533], ["O", 0.3855, 0.1607, 0.4239], ["O", 0.9004, 0.6455, 0.873], ["O", 0.1428, 0.7475, 0.3395], ["Hf", 0.85, 0.3951, 0.2761], ["O", 0.0281, 0.9759, 0.4537], ["O", 0.0108, 0.2417, 0.6611], ["Hf", 0.1838, 0.9904, 0.0754], ["O", 0.7183, 0.835, 0.5903], ["O", 0.5361, 0.3105, 0.8389], ["O", 0.1482, 0.1566, 0.0138], ["O", 0.5894, 0.0032, 0.8291], ["Hf", 0.1061, 0.6672, 0.0055], ["O", 0.0583, 0.4893, 0.9925], ["O", 0.8193, 0.6027, 0.6176], ["O", 0.647, 0.2741, 0.5648], ["O", 0.5406, 0.4736, 0.1323], ["Hf", 0.8781, 0.6224, 0.4373], ["O", 0.2652, 0.944, 0.514], ["O", 0.1549, 0.6683, 0.827], ["O", 0.23, 0.6048, 0.1318], ["Hf", 0.0396, 0.1601, 0.8312], ["O", 0.745, 0.7336, 0.0492], ["O", 0.461, 0.3939, 0.3752], ["Hf", 0.8343, 0.9194, 0.4819], ["O", 0.1853, 0.3684, 0.1968], ["O", 0.3627, 0.6303, 0.3186], ["Hf", 0.5155, 0.312, 0.0501], ["O", 0.7798, 0.3592, 0.7746], ["O", 0.4238, 0.6825, 0.96], ["O", 0.1386, 0.2115, 0.4251], ["O", 0.2121, 0.4429, 0.4236], ["O", 0.5413, 0.6986, 0.1799], ["O", 0.5536, 0.6642, 0.4743], ["Hf", 0.7401, 0.0447, 0.9087], ["O", 0.8551, 0.1263, 0.7966], ["O", 0.375, 0.9627, 0.1007], ["O", 0.6677, 0.7019, 0.8395], ["O", 0.8223, 0.7709, 0.3361], ["O", 0.4798, 0.7652, 0.6912], ["Hf", 0.3602, 0.7498, 0.1576], ["Hf", 0.2852, 0.302, 0.3306], ["Hf", 0.333, 0.6762, 0.7734], ["Si", 0.1565, 0.9238, 0.7773], ["O", 0.2759, 0.715, 0.5834], ["Hf", 0.884, 0.4407, 0.9313], ["O", 0.814, 0.0882, 0.5399], ["O", 0.2166, 0.8113, 0.0466], ["Hf", 0.539, 0.557, 0.3164], ["O", 0.0262, 0.9641, 0.1712], ["Hf", 0.2474, 0.1247, 0.5615], ["O", 0.7699, 0.9854, 0.0847], ["Hf", 0.5877, 0.6255, 0.0149], ["O", 0.2544, 0.309, 0.6087], ["O", 0.3466, 0.5014, 0.7553], ["Hf", 0.563, 0.2431, 0.4155], ["O", 0.6716, 0.4751, 0.9312], ["O", 0.4245, 0.2286, 0.189], ["O", 0.0206, 0.4731, 0.7278], ["O", 0.688, 0.2921, 0.2878], ["O", 0.7312, 0.5279, 0.3523], ["O", 0.0537, 0.5845, 0.5268], ["Hf", 0.4161, 0.793, 0.4861], ["O", 0.2183, 0.0815, 0.2476], ["O", 0.8338, 0.4358, 0.1036], ["O", 0.3498, 0.3445, 0.974], ["Hf", 0.4606, 0.9645, 0.7145], ["Hf", 0.1282, 0.8192, 0.5037], ["Hf", 0.1656, 0.572, 0.3038], ["O", 0.1799, 0.2896, 0.8301], ["O", 0.5929, 0.5043, 0.6964], ["O", 0.3836, 0.1329, 0.6968], ["O", 0.9684, 0.2837, 0.9495], ["Si", 0.7929, 0.748, 0.9065]]}, "structure_after_r2scan": {"lattice_angstrom": [[10.849, -0.113, -0.052], [-0.113, 11.191, -0.019], [-0.052, -0.019, 10.705]], "sites_fractional": [["O", 0.5061, 0.9334, 0.5201], ["Hf", 0.077, 0.3919, 0.5752], ["Hf", 0.0273, 0.0885, 0.3116], ["Hf", 0.8271, 0.2374, 0.62], ["O", 0.5865, 0.0828, 0.3089], ["O", 0.9779, 0.5297, 0.3003], ["O", 0.3923, 0.8602, 0.2972], ["Hf", 0.8625, 0.8533, 0.1723], ["Hf", 0.161, 0.3392, 0.0168], ["Si", 0.6442, 0.4143, 0.7935], ["O", 0.6539, 0.1791, 0.0366], ["O", 0.9071, 0.2145, 0.2405], ["Hf", 0.4018, 0.0403, 0.2688], ["Hf", 0.7362, 0.1236, 0.2061], ["O", 0.1425, 0.0543, 0.7078], ["O", 0.8283, 0.887, 0.8776], ["O", 0.9771, 0.7387, 0.1042], ["O", 0.9094, 0.3537, 0.4836], ["Hf", 0.6474, 0.6779, 0.6454], ["O", 0.0785, 0.8319, 0.6969], ["Hf", 0.9945, 0.6499, 0.6943], ["Hf", 0.3514, 0.3243, 0.7732], ["O", 0.0918, 0.9671, 0.9061], ["O", 0.3023, 0.8878, 0.7914], ["O", 0.8366, 0.0005, 0.3094], ["O", 0.9522, 0.7724, 0.5284], ["O", 0.3815, 0.1655, 0.4285], ["O", 0.9033, 0.6554, 0.8711], ["O", 0.1456, 0.745, 0.3449], ["Hf", 0.8506, 0.3896, 0.2725], ["O", 0.0327, 0.9792, 0.4573], ["O", 0.0123, 0.2413, 0.6673], ["Hf", 0.187, 0.9942, 0.0779], ["O", 0.7268, 0.8316, 0.5973], ["O", 0.5381, 0.3191, 0.8416], ["O", 0.1336, 0.1593, 0.0281], ["O", 0.5848, 0.9984, 0.8118], ["Hf", 0.1061, 0.6717, 0.0086], ["O", 0.0653, 0.4948, 0.9912], ["O", 0.8188, 0.6056, 0.6126], ["O", 0.6501, 0.2644, 0.5586], ["O", 0.5449, 0.4699, 0.1276], ["Hf", 0.8777, 0.6246, 0.4301], ["O", 0.2749, 0.9502, 0.5276], ["O", 0.1573, 0.6712, 0.8267], ["O", 0.2253, 0.6049, 0.1379], ["Hf", 0.0383, 0.1562, 0.839], ["O", 0.7459, 0.7336, 0.0507], ["O", 0.4617, 0.3991, 0.3826], ["Hf", 0.8387, 0.9156, 0.4853], ["O", 0.1887, 0.3734, 0.2015], ["O", 0.3663, 0.63, 0.3257], ["Hf", 0.5134, 0.3056, 0.059], ["O", 0.7796, 0.3572, 0.7691], ["O", 0.4241, 0.677, 0.9591], ["O", 0.1339, 0.2141, 0.4218], ["O", 0.2108, 0.4461, 0.434], ["O", 0.5453, 0.6888, 0.1815], ["O", 0.5621, 0.6649, 0.4683], ["Hf", 0.7292, 0.0405, 0.9066], ["O", 0.8513, 0.1267, 0.8047], ["O", 0.3743, 0.0089, 0.0924], ["O", 0.6666, 0.7048, 0.8385], ["O", 0.8217, 0.772, 0.3339], ["O", 0.4781, 0.7635, 0.6813], ["Hf", 0.3616, 0.7339, 0.1583], ["Hf", 0.2847, 0.3092, 0.3409], ["Hf", 0.3337, 0.6737, 0.7695], ["Si", 0.1591, 0.9258, 0.7791], ["O", 0.2725, 0.7153, 0.5784], ["Hf", 0.8917, 0.4446, 0.92], ["O", 0.8207, 0.0795, 0.5471], ["O", 0.2251, 0.8149, 0.0571], ["Hf", 0.545, 0.5512, 0.3157], ["O", 0.0199, 0.9656, 0.1692], ["Hf", 0.2381, 0.1284, 0.5636], ["O", 0.757, 0.9823, 0.0862], ["Hf", 0.591, 0.6218, 0.0121], ["O", 0.2536, 0.3078, 0.6083], ["O", 0.3417, 0.5012, 0.7573], ["Hf", 0.5589, 0.2458, 0.4077], ["O", 0.6867, 0.4861, 0.9233], ["O", 0.4233, 0.2362, 0.2051], ["O", 0.0126, 0.4762, 0.735], ["O", 0.6834, 0.2929, 0.275], ["O", 0.7324, 0.5228, 0.3503], ["O", 0.0483, 0.5769, 0.5258], ["Hf", 0.4191, 0.7801, 0.4742], ["O", 0.2125, 0.0658, 0.2601], ["O", 0.8425, 0.4312, 0.099], ["O", 0.3502, 0.3405, 0.9791], ["Hf", 0.453, 0.9654, 0.6924], ["Hf", 0.1334, 0.8296, 0.5046], ["Hf", 0.1625, 0.5715, 0.315], ["O", 0.1848, 0.2795, 0.8337], ["O", 0.5938, 0.5046, 0.6915], ["O", 0.3835, 0.1339, 0.6925], ["O", 0.9735, 0.2923, 0.9431], ["Si", 0.7941, 0.7517, 0.9061]]}, "run_times": ["r²SCAN and HSE06 on the channel's crystal in our DFT code (8 atoms): 49 s on 16 vCPUs (AMD EPYC).", "melt, quench and vibrations of the glass with PET-MAD, 6 runs (99 atoms): 1,576 to 2,757 s each on 4 vCPUs (AMD EPYC).", "r²SCAN relaxation of the glass in our DFT code, 6 runs (99 atoms): 158 to 299 s each on 16 vCPUs (AMD EPYC, Intel Xeon).", "levels of the glass in our DFT code, once with HSE06 and twice with dielectric-dependent PBE0, 6 runs (99 atoms): 419 to 753 s each on 16 vCPUs (AMD EPYC, Intel Xeon).", "melt and quench of the insulator on the channel with PET-MAD, 10 runs (220 atoms): 624 to 1,496 s each on 16 vCPUs (AMD EPYC, Intel Xeon).", "r²SCAN relaxation of the stack in our DFT code, 10 runs (220 atoms): 265 to 751 s each on 16 vCPUs (AMD EPYC, Intel Xeon)."]}